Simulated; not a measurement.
{"formula": "Ba3CuNb2O9", "space_group": "C2/m", "property": "magnetic ground state among collinear orders", "method": {"name": "r²SCAN+U (U = 3 eV on Cu)", "program": "dft", "known_error": "It can choose the wrong order, or give one to a crystal that really has none, and on three antiferromagnets of divalent Cu in our tests, r²SCAN with a U made the strongest coupling 1.3 to 1.9 times the measured one. Its competing phases and elements may have used one too. Put on one zero, their energies agreed within 0.13 meV per atom in nine of ten, but about one magnetic run in fifty ended in another state."}, "notes": ["The moments are spins alone, and a site's is that within a sphere whose radius is about 0.4 of its atom's shortest bond.", "A label such as O4 counts that element's sites, in the structure's order.", "In our tests on ten oxides and oxychlorides of divalent Cu, the gap in r²SCAN with a U missed measured ones by 0.4 eV on average, and was from 1.0 too narrow to 0.4 too wide.", "With a U, an order of the d orbitals can distort a crystal far more than it really does."], "caution": "Some of these results are doubtful; see the notes after them.", "values": {"magnetic_order": "antiferromagnetic", "kind_of_order_is_decided_in_this_method": true, "net_moment_μB_per_formula_unit": 0.0, "site_moments_μB": {"Cu": [0.74, -0.74], "O4": [0.06, -0.06]}, "list_of_orders": [{"order": "the ground state's order (spins opposed in all of the Cu–Cu pairs at 5.67 Å, half at 5.85 Å and all at 7.13 Å)", "energy_meV_per_magnetic_atom": -2.1}, {"order": "spins opposed in all of the Cu–Cu pairs at 5.67 Å, half at 5.85 Å and none at 7.13 Å", "energy_meV_per_magnetic_atom": -2.1}, {"order": "spins opposed in none of the Cu–Cu pairs at 5.67 Å, none at 5.85 Å and all at 7.13 Å", "energy_meV_per_magnetic_atom": -1.4}, {"order": "spins opposed in none of the Cu–Cu pairs at 5.67 Å, all at 5.85 Å and none at 7.13 Å", "energy_meV_per_magnetic_atom": -1.3}, {"order": "parallel spins", "energy_meV_per_magnetic_atom": 0}]}, "structure": {"cell": {"a": 10.232, "b": 5.674, "c": 7.125, "beta": 93.56}, "sites": [["Ba", "2a", 0, 0, 0], ["Ba", "4i", 0.3307, 0, 0.6645], ["Cu", "2c", 0, 0, 0.5], ["Nb", "4i", 0.3384, 0, 0.1773], ["O", "2b", 0, 0.5, 0], ["O", "4e", 0.25, 0.25, 0], ["O", "4i", 0.1885, 0, 0.3193], ["O", "8j", 0.0768, 0.251, 0.6739]], "relaxed_in": "r²SCAN+U (U = 3 eV on Cu)", "starting_structure": "a calculated one from the Alexandria database"}, "ground_state": {"method": "r²SCAN+U", "program": "dft", "energy_above_hull_meV_per_atom": 0}, "notes_on_the_results": {"notes": ["By their coarse meshes of k-points, the list's energies can be several meV off.", "The crystal's relaxation began in space group P-3m1 with 15 atoms in the primitive cell, and didn't keep that symmetry.", "Spins are opposed in all of the Cu–Cu pairs at 5.67 Å and in half at 5.85 Å. The spins form alternating (−1 1 1) layers, 4.1 Å apart.", "This is the lowest state found from seven collinear starts. The list's distances and energies, per Cu, are from rougher runs with fewer k-points, on the structure relaxed from parallel spins. With the full k-points, and relaxed only where that promised a gain, this state lies 2.1 meV per Cu below parallel spins. Relaxing this order promised next to no gain, so its structure is the one to which the parallel start relaxed. The list leaves out further states, from +0.2 up.", "The electrons with a U may settle in several states, and this is the lowest that a search found in this cell. The orbitals with a U have less symmetry than the starting structure, and the atoms were free to follow. A run that starts from free atoms' orbitals, with high parallel spins, ends instead in a metal. That lies 23 meV per atom above the lowest state that a search of the orbitals finds, with both on a starting guess that a learned potential had relaxed and DFT hadn't."]}}